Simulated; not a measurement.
{"formula": "AuSn3", "space_group": "I4/mmm", "property": "electric field gradients and quadrupole couplings", "method": {"name": "r²SCAN", "program": "dft", "known_error": "These runs use's own PAW data, which differ from the ground state's."}, "notes": ["The gradients are for atoms at rest. Vzz is the tensor's principal value of largest size. A coupling is the size of eQVzz/h, for the isotope's tabulated quadrupole moment Q (Stone, IAEA, INDC(NDS)-0833, 2021). A site's number counts its element's sites in the structure's order.", "Spin–orbit coupling is left out, which can move the gradients at and beside Au and Sn. In our tests it moved some heavy elements' by next to nothing, and Bi's in Bi₂Se₃ by over half.", "The remaining notes are on the crystal's structure and ground state.", "r²SCAN puts grey tin, the reference for Sn, about 0.1 eV per atom too far below white tin, the metal (against the real difference in Mehl et al., arXiv:2010.07168). So a metal's formation energy can be about 0.1 eV too high for each Sn atom, as our fit to measured intermetallics also finds, with a wide scatter. That changes its energy above the hull only where elemental Sn is a competing phase."], "caution": "Some of these results are doubtful; see the notes after them.", "values": {"sites": {"Au": {"Vzz_1e21_V_per_m2": -25.0, "asymmetry": 0.0, "Vzz_axis": "along c (towards a neighbouring Sn)", "isotope": "197Au", "quadrupole_coupling_size_MHz": 331, "highest_NQR_line_MHz": 165}, "Sn1": {"Vzz_1e21_V_per_m2": 20.8, "asymmetry": 0.0}, "Sn2": {"Vzz_1e21_V_per_m2": -9.18, "asymmetry": 0.0}}}, "structure": {"cell": {"a": 4.069, "c": 12.462}, "sites": [["Au", "2a", 0, 0, 0], ["Sn", "2b", 0, 0, 0.5], ["Sn", "4e", 0, 0, 0.2164]], "relaxed_in": "r²SCAN", "starting_structure": "a calculated one from the Alexandria database"}, "ground_state": {"method": "r²SCAN", "program": "dft", "energy_above_hull_meV_per_atom": 83, "magnetic_order": "none"}, "notes_on_the_results": {"notes": ["By Löwdin's projections in the DFT code, Au's d orbitals hold 9.59 electrons, and dxy + dx²−y² − (dxz + dyz)/2 − dz² is +0.05, with z along the axis of Vzz. These counts move charge from anions to cations, so they compare only between sites with like neighbours, and to about 0.03 electron. A positive imbalance makes Vzz more positive, but uneven p orbitals, which aren't counted, often outweigh it.", "The gradient at Au is less sure than the known error says. Those of linear gold(I) were 11 to 38% too small, and those of square-planar gold(III) up to 1.9 mm/s off, most of all where the measured one is near zero.", "At Sn1 and Sn2, a coarser mesh of k-points may change the gradient by up to a quarter, or by 0.04 × 10²¹ V/m² where it is small."]}, "run_times": {"this_property": ["r²SCAN single point with electric field gradients (4 atoms, 9,600 k-points): 1.8 min on 4 vCPUs (Intel Xeon).", "r²SCAN single point with electric field gradients on a coarser k-mesh as a check (4 atoms, 4,000 k-points): 39 s on 4 vCPUs (Intel Xeon).", "r²SCAN single point (4 atoms, 2,048 k-points): 39 s on 4 vCPUs (Intel Xeon).", "Together these used 12 vCPU-minutes."]}}